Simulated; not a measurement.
{"formula": "La3BeCrS7", "space_group": "P6_3", "property": "piezoelectric response", "method": {"name": "r²SCAN, from the Berry phases and stresses of strained cells, the Born charges and the vibrations at Γ, at 0 K, with those charges from Berry phases, and with the electronic permittivity in HSE06, in its magnetic order", "program": "dft", "known_error": "In our tests of r²SCAN on three crystals like wurtzite, d₃₃ was 2 to 20% from the measured one, and a soft crystal's coefficients, or those whose electrons' and atoms' parts largely cancel, can be much further off; none of those tests was on a magnet."}, "notes": ["Perturbation theory here doesn't take r²SCAN with spin, so the electronic permittivity, on which k² and g rest in part, is HSE06's. In our tests HSE06's electronic permittivity was 5% below the measured one in MnO, and 7 to 25% below PBEsol+U's in four oxides.", "The coefficients are the independent ones of one domain, in Voigt's notation, with x along a and y in the plane of a and b. e is for a held strain, and d for a free crystal. Both change sign in the inverted crystal.", "The remaining notes are on the crystal's structure and ground state.", "r²SCAN can choose the wrong magnetic order, or give one to a crystal that really has none."], "caution": "The crystal's structure or ground state is in some doubt; see the notes after the results.", "structure": {"cell": {"a": 10.161, "c": 6.004}, "sites": [["La", "6c", 0.1422, 0.3907, 0], ["Be", "2b", "1/3", "2/3", 0.4135], ["Cr", "2a", 0, 0, 0.3019], ["S", "2b", "1/3", "2/3", 0.7632], ["S", "6c", 0.0794, 0.2153, 0.5557], ["S", "6c", 0.1117, 0.5914, 0.2857]], "relaxed_in": "r²SCAN", "starting_structure": "a calculated one from the Materials Project"}, "values": {"largest_longitudinal_e_C_per_m2": 1.15, "largest_longitudinal_d_pC_per_N": 20.5, "largest_shear_d_pC_per_N": 21.6, "size_of_hydrostatic_d_pC_per_N": 8.0, "largest_longitudinal_g_mV_m_per_N": 114, "largest_thickness_coupling_k2_percent": 9.4, "largest_shear_thickness_coupling_k2_percent": 6.9, "largest_clamped_film_e31f_C_per_m2": 0.63, "largest_harvesting_figure_GPa": 2.7, "e_C_per_m2": {"e14": -0.14, "e15": 0.15, "e31": 0.04, "e33": -1.15}, "d_pC_per_N": {"d14": -4.0, "d15": 4.4, "d31": 6.3, "d33": -20.5}, "elastic_constants_GPa": {"C11": 108, "C12": 35.0, "C13": 41.8, "C33": 81.8, "C44": 34.7}}, "ground_state": {"method": "r²SCAN", "program": "dft", "energy_above_hull_meV_per_atom": 25, "magnetic_order": "antiferromagnetic"}, "notes_on_the_results": {"notes": ["The longitudinal e is largest in size along c, at −1.15 C/m². Of that, −0.19 comes from the electrons with the atoms held, and −0.96 from the atoms' shifts, to which the vibration at 77 cm⁻¹ (44% S, 29% La and 27% Cr, by kinetic energy) gives −0.81.", "A plate's most nearly longitudinal thickness vibration has a coupling k² of up to 9.4%, with the plate's normal along c. Along it, the static permittivity with the cell held is 17.6, and the stiffness against stretching is 82 GPa. A shear thickness vibration's k² is up to 6.9%, with the normal along any direction 32° from c. Its motion is along (x, y, z) = (0.79, 0.04, −0.62) if the normal lies between x and z, with an e of 0.55 C/m² in size and a stiffness at zero field of 26.8 GPa. The static permittivity along that normal is 17.0.", "In a film that its substrate holds in the plane, the transverse coefficient e₃₁,f, which is the charge on its faces for a stretch in the plane, is up to 0.63 C/m² in size, with the film's normal along c. With that normal, e₃₁,f is +0.63 C/m² for any stretch in the plane. Of the +0.63, +0.17 comes from the electrons with the atoms held, and +0.46 from the atoms' shifts, to which the vibration at 58 cm⁻¹ (74% La and 20% S, by kinetic energy) gives +0.26. The harvesting figure e₃₁,f²/ε is up to 2.7 GPa, with the normal along any direction 58° from c, where e₃₁,f is 0.62 C/m² in size and the film's relative permittivity is 16.4.", "In size, the largest longitudinal d is 20.5 pC/N, along c. The largest voltage coefficient g of a plate with electrodes on its faces, which is d over the free crystal's permittivity, both along its normal, is 114 mV m/N, along c. The largest shear coefficient of any cut is 21.6 pC/N in size, with the field along any direction 34° from c, and the shear in a plane that contains the field. The hydrostatic coefficient, which is the polarisation that an equal pressure on all sides gives, is 8.0 pC/N in size. For a field along the polar axis, in whichever sense gives the larger result, the least of the three principal strain coefficients is −6.3 pC/N.", "For comparison, the crystal was relaxed again and calculated wholly in PBEsol, with a U of 2.8 eV on Cr. Its volume there is 4.3% smaller. Its gap on the k-mesh is then 1.04 eV. That gives a largest longitudinal e of 1.19 C/m² and d of 25.5 pC/N. That relaxation, and any run in PBEsol with phonons or Berry phases, count in this record's times, but not in its values.", "The remaining notes are on the crystal's structure and ground state.", "Without a U, the gap in r²SCAN of a compound with moments on an open d shell can be several times too narrow."]}, "run_times": {"this_property": ["r²SCAN finite-difference Γ-point phonons with their ground state (24 atoms, 45 k-points, spin-polarised): 39 min on 16 vCPUs (Intel Xeon).", "r²SCAN single point with Berry-phase polarisation, 30 runs (24 atoms, spin-polarised): from 15 s to 91 s (both of those: 45 k-points) on 16 vCPUs, summing to 22 min.", "HSE06 single point (24 atoms, 12 k-points, spin-polarised): 60 s on 16 vCPUs (AMD EPYC).", "HSE06 DFPT permittivity and Born charges with their ground state (24 atoms, 12 k-points, further k-points of its own for the field's response, spin-polarised): 8.3 min on 32 vCPUs (Intel Xeon).", "PBEsol+U single point (24 atoms, 36 k-points, spin-polarised): 41 s on 4 vCPUs (AMD EPYC).", "PBEsol+U single point (24 atoms, 112 k-points, spin-polarised): 22 s on 16 vCPUs (AMD EPYC).", "PBEsol+U relaxation (24 atoms, 36 k-points, spin-polarised, 7 steps): 50 s on 16 vCPUs (Intel Xeon).", "PBEsol+U single point with band energies, 2 runs (24 atoms, 112 k-points, spin-polarised): 41 s (bands at 13 k-points) and 60 s (bands at 60 k-points) on 16 vCPUs.", "PBEsol+U DFPT Γ-point phonons, permittivity and Born charges with their ground state (24 atoms, 96 k-points, further k-points of its own for the field's response, spin-polarised): 12 min on 16 vCPUs (Intel Xeon).", "PBEsol+U single point with Berry-phase polarisation, 5 runs (24 atoms, 96 k-points, spin-polarised): 18 s to 1.7 min each on 16 vCPUs, summing to 4.2 min.", "Together these used 26 vCPU-hours."]}}